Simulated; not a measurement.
{"material": "Pm-3m HfRu(111) on Pm-3m LaB₆(111)", "family": "joints between two conductors", "design": {"substrate": "LaB6", "film": "HfRu", "fit": 1}, "method": "One abrupt interface between two stoichiometric slabs in vacuum, at 0 K, with the film strained to the substrate. Indices are on the axes of each space group's standard setting. Each crystal was relaxed beforehand in r²SCAN+rVV10 in VASP. The learned potential PET-MAD ranked its faces and endings, and with D3 chose the arrangement, and but for magnetic metals and some other magnets set the film's thinning and inner displacements and each slab's far face, which DFT holds as they are. r²SCAN+rVV10 in our DFT code (PAW, 480 eV, dipole correction) relaxed up to 6 Å on each side of the interface, and the same atoms of each slab alone, for up to three pairs of endings. The values are those of the pair with the highest work of separation less the cost of its two cuts, which is the potential's less what the bare slabs gain in DFT.", "check_against_measurements": {"summary": "The works were compared with published values for 30 pairs. The 6 pairs of solid elements, whose values rest on estimated surface energies, were 0.27 J/m² off (root mean square), but the 24 of a metal on a carbide, nitride or boride, mostly measured as liquid drops and then raised by 28% (the median by which the solid metals' calculated surface energies exceed their liquids' measured surface tensions), were 1.3 J/m² too high on average, and their differences hardly beat predicting none (1.15 against 1.26 J/m²). The work functions of 41 faces, nearly all of elements, were 0.31 eV off, and 0.11 eV too low on average. Works between other compounds, and the distance, are unchecked. About a fifth of the library was added after this comparison: most of its magnets, ordered alloys and semimetals, every crystal of over 24 atoms, and those with Pr, Nd or a noble gas.", "properties": {"work of separation": {"bar": "missed, with an error in a change of 1.18 J/m², against a bar of 0.45 and 1.44 for predicting no change", "least_change_taken_as_resolved": "1.45 J/m²"}, "contact potential": {"bar": "missed, with an error in a change of 0.41 eV, against a bar of 0.30 and 0.82 for predicting no change", "least_change_taken_as_resolved": "0.45 eV"}}}, "warnings": ["Nothing tests how far the two crystals would react in time, or whether this interface could be grown. Other faces, endings or oxygen contents can give very different values."], "substrate": {"formula": "LaB6", "space_group": "Pm-3m", "lattice_lengths_A": [4.148, 4.148, 4.148], "face": "(111)", "cells_in_the_ending": 1, "outer_planes_before_relaxing": "B₃, La at 0.5 Å, B₃ at 1.0 Å, B₃ at 2.4 Å", "on_the_relaxed_bare_face": "each element's outermost atom lies at a depth of 0.0 Å for B and 0.4 Å for La", "bare_work_function_eV": 3.87}, "film": {"formula": "HfRu", "space_group": "Pm-3m", "lattice_lengths_A": [3.219, 3.219, 3.219], "face": "(111)", "cells_in_the_ending": 1, "outer_planes_before_relaxing": "Ru, Hf at 0.9 Å, Ru at 1.9 Å, Hf at 2.8 Å", "on_the_relaxed_bare_face": "each element's outermost atom lies at a depth of 0.0 Å for Ru and 0.7 Å for Hf", "note": "The lattice lengths are the unstrained crystal's, and the bare levels the strained film's.", "bare_work_function_eV": 4.13}, "fit": "7 cells of HfRu(111) on 4 of LaB₆(111), with [3-1-2] along [10-1], in 119.2 Å² and 238 atoms; the film is strained by −2.6% and −2.6% in the plane and +2.9% along its normal", "values": {"work_of_separation_J_per_m2": 3.02, "shortest_distance_across_A": 2.11, "contact_potential_eV": 0.27}, "standard_errors": {}, "definitions": {"work_of_separation_J_per_m2": "The energy to part the interface into two relaxed slabs, with the film still strained.", "shortest_distance_across_A": "The shortest distance between an atom of the substrate and one of the film.", "contact_potential_eV": "The film's work function less the substrate's, on the bare faces that join."}, "search": ["the learned potential PET-MAD, with D3's dispersion, relaxed 32 placings of 2 pairs of endings, and has a work of separation of 3.02 J/m² for this one", "LaB₆ ends, before relaxing and in one cell of its face, in B₃, La at 0.5 Å, B₃ at 1.0 Å, B₃ at 2.4 Å", "HfRu ends, before relaxing and in one cell of its face, in Ru, Hf at 0.9 Å, Ru at 1.9 Å, Hf at 2.8 Å"], "other_endings": ["in the same DFT with HfRu ending in Hf, Ru at 0.9 Å, Hf at 1.9 Å, Ru at 2.8 Å, which ranks 0.83 J/m² behind: contact potential −0.70 eV and work of separation 2.16 J/m², with a bare work function of 3.16 eV for HfRu and Hf–B nearest across (its joined cell's furthest atom, of B, moved 0.54 Å)"], "bonding": "shortest distance across 2.11 Å (Ru–B, the film's atom first); contacts within 1.17 times their covalent radii and 0.7 Å of both atoms' shortest: Ru–B 13.4 per nm² at 2.11–2.62 Å, Hf–B 8.4 per nm² at 2.44–3.03 Å, Ru–La 2.5 per nm² at 2.64–2.67 Å, Hf–La 0.8 per nm² at 3.16 Å", "structure": {"cell_A": [[11.732, 0.0, 0.0], [-5.866, 10.16, 0.0], [0.0, 0.0, 38.4]], "symbols": "B B B La B B B B B B La B B B B B B La B B B B B B La B B B B B B La B B B B B B La B B B B B B La B B B B B B La B B B B B B La B B B B B B La B B B B B B La B B B B B B La B B B B B B La B B B B B B La B B B B B B La B B B B B B La B B B B B B La B B B B B B La B B B B B B La B B B B B B La B B B Hf Ru Hf Ru Hf Ru Hf Ru Hf Ru Hf Ru Hf Ru Hf Ru Hf Ru Hf Ru Hf Ru Hf Ru Hf Ru Hf Ru Hf Ru Hf Ru Hf Ru Hf Ru Hf Ru Hf Ru Hf Ru Hf Ru Hf Ru Hf Ru Hf Ru Hf Ru Hf Ru Hf Ru Hf Ru Hf Ru Hf Ru Hf Ru Hf Ru Hf Ru Hf Ru Hf Ru Hf Ru Hf Ru Hf Ru Hf Ru Hf Ru Hf Ru Hf Ru Hf Ru Hf Ru Hf Ru Hf Ru Hf Ru Hf Ru", "substrate_atoms": 140, "positions_from_the_learned_potential_A": [[5.06, 0.46, 7.16], [2.94, 4.15, 7.16], [0.81, 0.46, 7.16], [-0.01, 3.38, 7.57], [3.8, 1.2, 7.89], [2.93, 2.69, 7.89], [2.07, 1.2, 7.89], [2.06, 2.2, 9.37], [2.93, 0.69, 9.37], [3.8, 2.2, 9.37], [5.87, 10.15, 9.93], [0.88, 2.88, 10.35], [-0.0, 4.4, 10.35], [-0.88, 2.88, 10.35], [-0.88, 3.9, 11.79], [-0.0, 2.37, 11.79], [0.88, 3.9, 11.79], [2.93, 1.69, 12.27], [-2.04, 4.58, 12.78], [-0.01, 1.03, 12.78], [2.05, 4.56, 12.78], [5.0, 0.52, 14.19], [2.95, 4.08, 14.24], [0.91, 0.53, 14.2], [0.0, 3.38, 14.76], [3.87, 1.2, 15.23], [3.02, 2.7, 15.26], [2.12, 1.2, 15.19], [2.1, 2.18, 16.65], [2.96, 0.58, 16.61], [3.84, 2.1, 16.83], [0.14, 0.08, 16.95], [0.86, 2.93, 17.4], [-0.04, 4.37, 17.4], [-0.83, 2.86, 17.39], [2.13, 5.54, 7.16], [0.0, 9.23, 7.16], [-2.12, 5.54, 7.16], [-2.94, 8.46, 7.57], [0.86, 6.28, 7.89], [0.0, 7.77, 7.89], [-0.86, 6.28, 7.89], [-0.87, 7.28, 9.37], [0.0, 5.77, 9.37], [0.87, 7.28, 9.37], [8.8, 5.07, 9.93], [-2.05, 7.96, 10.35], [-2.93, 9.48, 10.35], [-3.81, 7.96, 10.35], [-3.81, 8.98, 11.79], [-2.93, 7.45, 11.79], [-2.05, 8.98, 11.79], [0.0, 6.77, 12.27], [-4.98, 9.68, 12.76], [-2.93, 6.08, 12.77], [-0.88, 9.66, 12.77], [2.01, 5.6, 14.19], [-0.02, 9.15, 14.19], [-2.08, 5.6, 14.23], [-2.93, 8.44, 14.8], [0.83, 6.32, 15.18], [-0.04, 7.83, 15.22], [-0.92, 6.34, 15.25], [-0.81, 7.36, 16.82], [-0.01, 5.81, 16.64], [0.95, 7.36, 16.61], [8.8, 4.92, 16.95], [-2.03, 7.9, 17.94], [-3.07, 9.32, 17.53], [-3.81, 7.86, 17.52], [10.93, 0.46, 7.16], [8.8, 4.15, 7.16], [6.67, 0.46, 7.16], [5.86, 3.38, 7.57], [9.66, 1.2, 7.89], [8.8, 2.69, 7.89], [7.94, 1.2, 7.89], [7.93, 2.2, 9.37], [8.8, 0.69, 9.37], [9.67, 2.2, 9.37], [0.0, 10.15, 9.93], [6.74, 2.88, 10.35], [5.86, 4.4, 10.35], [4.99, 2.88, 10.35], [4.99, 3.9, 11.79], [5.87, 2.37, 11.79], [6.75, 3.9, 11.79], [8.8, 1.69, 12.27], [3.8, 4.57, 12.78], [5.87, 1.02, 12.76], [7.94, 4.56, 12.76], [10.85, 0.49, 14.23], [8.81, 4.03, 14.19], [6.75, 0.49, 14.18], [5.85, 3.39, 14.8], [9.63, 1.11, 15.24], [8.78, 2.64, 15.18], [7.9, 1.13, 15.22], [7.83, 2.23, 16.61], [8.7, 0.71, 16.82], [9.64, 2.17, 16.63], [5.87, 0.0, 16.82], [6.67, 3.08, 17.52], [5.77, 4.44, 17.52], [4.93, 2.87, 17.97], [7.99, 5.54, 7.16], [5.87, 9.23, 7.16], [3.74, 5.54, 7.16], [2.93, 8.46, 7.57], [6.73, 6.28, 7.89], [5.87, 7.77, 7.89], [5.01, 6.28, 7.89], [5.0, 7.28, 9.37], [5.87, 5.77, 9.37], [6.73, 7.28, 9.37], [2.94, 5.07, 9.93], [3.81, 7.96, 10.35], [2.93, 9.48, 10.35], [2.05, 7.96, 10.35], [2.05, 8.98, 11.79], [2.93, 7.45, 11.79], [3.81, 8.98, 11.79], [5.87, 6.77, 12.27], [0.87, 9.65, 12.77], [2.91, 6.09, 12.76], [4.99, 9.67, 12.77], [7.91, 5.55, 14.18], [5.91, 9.16, 14.18], [3.78, 5.62, 14.18], [2.96, 8.47, 14.79], [6.71, 6.23, 15.1], [5.9, 7.79, 15.1], [4.96, 6.31, 15.1], [5.04, 7.35, 16.53], [5.77, 5.78, 16.53], [6.77, 7.19, 16.53], [2.79, 5.16, 16.95], [3.88, 8.02, 17.52], [2.96, 9.53, 17.94], [2.24, 7.93, 17.52], [10.04, 1.45, 31.24], [7.52, 1.94, 30.27], [9.2, 3.87, 29.46], [10.04, 1.45, 28.45], [7.52, 1.94, 27.49], [9.2, 3.87, 26.52], [10.04, 1.45, 25.56], [7.52, 1.94, 24.6], [9.18, 3.87, 23.63], [10.02, 1.43, 22.7], [7.56, 1.93, 21.69], [9.21, 3.88, 20.84], [10.01, 1.47, 19.61], [7.5, 1.74, 18.92], [5.85, 0.0, 31.24], [3.33, 0.48, 30.27], [5.01, 2.42, 29.46], [-0.02, 10.16, 28.45], [3.33, 0.48, 27.49], [5.01, 2.42, 26.52], [5.85, 0.0, 25.56], [3.33, 0.49, 24.6], [5.02, 2.42, 23.62], [-0.02, 10.16, 22.69], [3.31, 0.52, 21.69], [5.04, 2.42, 20.77], [-0.02, 10.15, 19.89], [3.49, 0.57, 18.91], [3.33, 7.26, 31.24], [0.82, 7.74, 30.27], [2.5, 9.68, 29.46], [3.33, 7.26, 28.45], [0.82, 7.74, 27.49], [2.5, 9.68, 26.52], [3.33, 7.26, 25.56], [0.82, 7.74, 24.6], [2.49, 9.67, 23.63], [3.32, 7.26, 22.71], [0.8, 7.7, 21.69], [2.48, 9.64, 20.77], [3.25, 7.22, 19.75], [0.66, 7.84, 18.9], [-4.21, 8.71, 31.24], [5.01, 9.19, 30.27], [0.82, 0.97, 29.46], [-4.21, 8.71, 28.45], [5.01, 9.19, 27.49], [0.82, 0.97, 26.52], [-4.21, 8.71, 25.56], [5.01, 9.19, 24.6], [0.82, 0.95, 23.63], [-4.2, 8.72, 22.71], [4.99, 9.19, 21.71], [0.8, 0.97, 20.83], [-4.19, 8.8, 19.75], [4.9, 9.16, 19.08], [-0.86, 5.81, 31.24], [-3.37, 6.29, 30.27], [-1.69, 8.23, 29.46], [-0.86, 5.81, 28.45], [-3.37, 6.29, 27.49], [-1.69, 8.23, 26.52], [-0.86, 5.81, 25.56], [-3.37, 6.29, 24.6], [-1.7, 8.23, 23.63], [-0.87, 5.83, 22.7], [-3.37, 6.3, 21.71], [-1.72, 8.25, 20.77], [-0.83, 5.81, 19.63], [-3.34, 6.41, 19.08], [2.5, 2.91, 31.24], [-0.02, 3.39, 30.27], [1.66, 5.32, 29.46], [2.5, 2.9, 28.45], [-0.02, 3.39, 27.49], [1.66, 5.32, 26.52], [2.49, 2.9, 25.56], [-0.02, 3.39, 24.6], [1.67, 5.33, 23.63], [2.52, 2.9, 22.7], [-0.02, 3.38, 21.81], [1.66, 5.3, 20.84], [2.49, 2.88, 19.62], [-0.02, 3.39, 19.26], [6.69, 4.36, 31.24], [4.17, 4.84, 30.27], [5.85, 6.78, 29.46], [6.69, 4.35, 28.45], [4.17, 4.84, 27.49], [5.85, 6.77, 26.52], [6.68, 4.36, 25.56], [4.17, 4.84, 24.6], [5.85, 6.77, 23.62], [6.69, 4.35, 22.71], [4.19, 4.83, 21.71], [5.85, 6.77, 20.83], [6.76, 4.3, 19.75], [4.27, 4.75, 19.08]], "relaxed_positions_A": [[5.06, 0.46, 7.16], [2.94, 4.15, 7.16], [0.81, 0.46, 7.16], [-0.01, 3.38, 7.57], [3.8, 1.2, 7.89], [2.93, 2.69, 7.89], [2.07, 1.2, 7.89], [2.06, 2.2, 9.37], [2.93, 0.69, 9.37], [3.8, 2.2, 9.37], [5.87, 10.15, 9.93], [0.88, 2.88, 10.35], [-0.0, 4.4, 10.35], [-0.88, 2.88, 10.35], [-0.88, 3.9, 11.79], [0.0, 2.37, 11.79], [0.88, 3.9, 11.79], [2.93, 1.69, 12.27], [-2.04, 4.57, 12.77], [-0.01, 1.03, 12.77], [2.05, 4.56, 12.77], [4.99, 0.51, 14.16], [2.95, 4.06, 14.22], [0.89, 0.53, 14.2], [-0.0, 3.38, 14.74], [3.86, 1.18, 15.17], [3.0, 2.7, 15.22], [2.09, 1.19, 15.17], [2.09, 2.18, 16.62], [2.96, 0.59, 16.6], [3.87, 2.13, 16.73], [0.13, 0.08, 16.97], [0.88, 2.93, 17.42], [-0.05, 4.37, 17.4], [-0.83, 2.85, 17.41], [2.13, 5.54, 7.16], [0.0, 9.23, 7.16], [-2.12, 5.54, 7.16], [-2.94, 8.46, 7.57], [0.86, 6.28, 7.89], [0.0, 7.77, 7.89], [-0.86, 6.28, 7.89], [-0.87, 7.28, 9.37], [0.0, 5.77, 9.37], [0.87, 7.28, 9.37], [8.8, 5.07, 9.93], [-2.05, 7.96, 10.35], [-2.93, 9.48, 10.35], [-3.81, 7.96, 10.35], [-3.81, 8.98, 11.79], [-2.93, 7.45, 11.79], [-2.05, 8.98, 11.79], [0.0, 6.77, 12.27], [-4.99, 9.67, 12.76], [-2.93, 6.09, 12.76], [-0.88, 9.65, 12.74], [2.03, 5.59, 14.19], [-0.0, 9.14, 14.17], [-2.06, 5.6, 14.22], [-2.93, 8.45, 14.74], [0.86, 6.3, 15.16], [-0.01, 7.82, 15.18], [-0.91, 6.33, 15.21], [-0.84, 7.34, 16.72], [-0.0, 5.79, 16.6], [0.94, 7.33, 16.6], [8.82, 4.94, 16.97], [-2.07, 7.88, 17.77], [-3.02, 9.36, 17.54], [-3.83, 7.91, 17.57], [10.93, 0.46, 7.16], [8.8, 4.15, 7.16], [6.67, 0.46, 7.16], [5.86, 3.38, 7.57], [9.66, 1.2, 7.89], [8.8, 2.69, 7.89], [7.94, 1.2, 7.89], [7.93, 2.2, 9.37], [8.8, 0.69, 9.37], [9.67, 2.2, 9.37], [0.0, 10.15, 9.93], [6.74, 2.88, 10.35], [5.86, 4.4, 10.35], [4.99, 2.88, 10.35], [4.99, 3.9, 11.79], [5.87, 2.37, 11.79], [6.75, 3.9, 11.79], [8.8, 1.69, 12.27], [3.81, 4.57, 12.76], [5.87, 1.01, 12.74], [7.93, 4.56, 12.75], [10.85, 0.49, 14.22], [8.81, 4.04, 14.2], [6.75, 0.5, 14.17], [5.85, 3.4, 14.74], [9.64, 1.12, 15.22], [8.78, 2.67, 15.17], [7.9, 1.15, 15.18], [7.84, 2.23, 16.61], [8.71, 0.67, 16.74], [9.65, 2.17, 16.62], [5.86, -0.01, 16.82], [6.69, 3.04, 17.54], [5.8, 4.44, 17.57], [4.93, 2.89, 17.83], [7.99, 5.54, 7.16], [5.87, 9.23, 7.16], [3.74, 5.54, 7.16], [2.93, 8.46, 7.57], [6.73, 6.28, 7.89], [5.87, 7.77, 7.89], [5.01, 6.28, 7.89], [5.0, 7.28, 9.37], [5.87, 5.77, 9.37], [6.73, 7.28, 9.37], [2.94, 5.07, 9.93], [3.81, 7.96, 10.35], [2.93, 9.48, 10.35], [2.05, 7.96, 10.35], [2.05, 8.98, 11.79], [2.93, 7.45, 11.79], [3.81, 8.98, 11.79], [5.87, 6.77, 12.27], [0.88, 9.65, 12.74], [2.92, 6.09, 12.75], [4.99, 9.66, 12.76], [7.91, 5.57, 14.18], [5.89, 9.15, 14.18], [3.8, 5.6, 14.18], [2.95, 8.47, 14.74], [6.73, 6.24, 15.12], [5.89, 7.78, 15.11], [4.98, 6.29, 15.11], [5.03, 7.33, 16.56], [5.8, 5.77, 16.56], [6.76, 7.22, 16.57], [2.8, 5.14, 16.98], [3.88, 7.98, 17.56], [2.98, 9.5, 17.81], [2.23, 7.92, 17.53], [10.06, 1.48, 31.3], [7.54, 1.96, 30.33], [9.22, 3.9, 29.52], [10.06, 1.47, 28.5], [7.54, 1.96, 27.55], [9.22, 3.89, 26.58], [10.06, 1.48, 25.62], [7.54, 1.96, 24.66], [9.21, 3.9, 23.69], [10.05, 1.46, 22.77], [7.59, 1.96, 21.77], [9.23, 3.9, 20.92], [10.04, 1.49, 19.7], [7.54, 1.76, 18.98], [5.87, 0.03, 31.3], [3.35, 0.51, 30.33], [5.03, 2.44, 29.52], [0.0, 10.18, 28.5], [3.35, 0.51, 27.55], [5.03, 2.44, 26.58], [5.87, 0.02, 25.62], [3.35, 0.51, 24.66], [5.04, 2.45, 23.69], [-0.0, 10.18, 22.77], [3.33, 0.54, 21.76], [5.05, 2.44, 20.92], [-0.0, 10.19, 19.97], [3.56, 0.69, 18.9], [3.35, 7.28, 31.3], [0.84, 7.76, 30.33], [2.52, 9.7, 29.52], [3.35, 7.28, 28.5], [0.84, 7.76, 27.55], [2.51, 9.7, 26.58], [3.35, 7.28, 25.62], [0.84, 7.77, 24.66], [2.51, 9.69, 23.68], [3.35, 7.28, 22.78], [0.82, 7.73, 21.77], [2.51, 9.68, 20.92], [3.27, 7.24, 19.81], [0.72, 7.87, 19.0], [-4.19, 8.73, 31.3], [5.03, 9.22, 30.33], [0.84, 0.99, 29.52], [-4.19, 8.73, 28.5], [5.03, 9.22, 27.55], [0.84, 0.99, 26.58], [-4.19, 8.73, 25.62], [5.03, 9.22, 24.66], [0.84, 0.98, 23.69], [-4.19, 8.74, 22.77], [5.02, 9.21, 21.77], [0.83, 0.99, 20.93], [-4.16, 8.84, 19.81], [4.9, 9.16, 19.13], [-0.84, 5.83, 31.3], [-3.35, 6.31, 30.33], [-1.67, 8.25, 29.52], [-0.84, 5.83, 28.5], [-3.35, 6.31, 27.55], [-1.68, 8.25, 26.58], [-0.84, 5.83, 25.62], [-3.35, 6.31, 24.66], [-1.68, 8.25, 23.68], [-0.85, 5.84, 22.77], [-3.35, 6.32, 21.77], [-1.69, 8.27, 20.9], [-0.81, 5.85, 19.69], [-3.34, 6.45, 19.13], [2.52, 2.93, 31.3], [0.0, 3.41, 30.33], [1.68, 5.35, 29.52], [2.52, 2.93, 28.5], [0.0, 3.41, 27.55], [1.68, 5.35, 26.58], [2.51, 2.93, 25.62], [-0.0, 3.41, 24.66], [1.68, 5.35, 23.69], [2.53, 2.93, 22.77], [-0.0, 3.41, 21.85], [1.67, 5.33, 20.93], [2.51, 2.9, 19.73], [0.0, 3.41, 19.3], [6.71, 4.38, 31.3], [4.19, 4.86, 30.33], [5.87, 6.8, 29.52], [6.71, 4.38, 28.5], [4.19, 4.86, 27.55], [5.87, 6.8, 26.58], [6.7, 4.38, 25.62], [4.19, 4.86, 24.66], [5.87, 6.8, 23.67], [6.71, 4.37, 22.78], [4.2, 4.86, 21.78], [5.87, 6.79, 20.9], [6.78, 4.31, 19.81], [4.31, 4.77, 19.14]], "largest_force_eV_per_A": 0.044}, "run_times": ["structure search with the learned potential PET-MAD and D3 (238 atoms): 609 s on 16 vCPUs (AMD EPYC).", "r²SCAN+rVV10 relaxation of a slab in our DFT code, 5 runs (98 to 238 atoms): 131 to 2,184 s each on 16 vCPUs (AMD EPYC, Intel Xeon).", "r²SCAN+rVV10 single point of a slab in our DFT code, 2 runs (238 atoms): 467 to 667 s each on 60 vCPUs (Intel Xeon).", "r²SCAN+rVV10 single point of a slab in our DFT code, 3 runs (98 to 140 atoms): 42 to 459 s each on 16 vCPUs (AMD EPYC, Intel Xeon)."]}